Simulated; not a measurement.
{"what": "the Ti 2p, O 1s and Hf 4f XPS lines at a defect", "defect": "Ti in place of Hf", "place": "3.3 Å from the electrode's outer plane at interface 1, in the monoclinic HfO₂", "stack": "monoclinic HfO₂(010) between TiN(001) electrodes", "series": ["XPS lines: Impurities in place of the oxide's cation at interface 1, in a stack of monoclinic HfO₂(010) between TiN(001) electrodes, by the element", "XPS lines: Ti in place of the oxide's cation at the interface, for monoclinic HfO₂ between electrodes, by the electrode"], "model": "The clean cell has 288 atoms and an area of 107 Å², with sides of 10.6 and 10.7 Å. It repeats the electrode and the oxide with no vacuum, so it's a shorted capacitor with two interfaces, whose outer planes of metal are 21.5 Å apart. The electrode is 5 atomic planes of rock-salt TiN(001). It's strained by +2.5% and −3.0% in the plane, to fit the oxide, which has r²SCAN's lattice. The oxide has its exact formula, with no further oxygen for the electrode. From interface 1 to 2, its planes of 8 cations have 12, 12, 16, 16, 16, 16, 13 and 11 O atoms before, between and after them. The electrode has drawn O outwards, so that the oxide's outer layers are rebuilt and have O vacancies of their own. The learned potential PET-MAD annealed its faces from 2200 K, with springs that kept the electrode whole and the layers from mixing. r²SCAN took the lowest of 3 such stacks, tried 14 local disturbances on it (none of the last round lowered it by over 0.06 eV), and relaxed its atoms and period. It is one model, and a real interface has many structures. ", "method": "XPS binding energies by ΔSCF in VASP 6.6.1, with plane waves to 420 eV and PAW potentials, in the meta-GGA r²SCAN, the meta-GGA LAK and the GGA PBEsol, each self-consistent. A binding energy is the total energy with one core electron taken from one atom, less the ground state's, with the atoms held. The valence electrons relax about the hole. The hole is spherical and has no spin, and the other core electrons are frozen, so there are no multiplets, spin–orbit splittings, satellites or widths. The structures were relaxed beforehand in our DFT code's r²SCAN. The runs have the one k-point (¼, ¼, 0), 0.2 eV of Gaussian smearing and no spin. The electron goes to the Fermi level, so the cell stays neutral. The hole's periodic images are removed by this study's own model of a Gaussian charge between grounded plates, with the oxide's calculated optical permittivity. The metal's electrons screen the hole, partly on its own atom, whose gain is counted in the bands within about 1 eV of the Fermi level. Holes are made only in the metal and within about 5.5 Å of it, since in so small a cell a further one and its images can pull the oxide's conduction band down to the Fermi level. The defect has the lowest form that a search found near its site, from starts that were built by rule or proposed by learned potentials. It's named as it was built, and its bonds show what it became. Only a few of the added and near atoms have a hole. Most near ones were picked for a bond to an added atom or for the largest change of their potential in our DFT code, so they aren't typical. The Fermi level sets its charge. Its own images are removed by that model too, with the static permittivity and a charge that is fitted to the far atoms' levels. The PAW files are Hf_sv_GW, N, O and Ti_sv. Where mixing didn't settle, a run went on by direct minimisation, and any error from FEXCP is that first try's.", "known_errors": "Against measurements, this study's HSE06 values (r²SCAN's at metals) were off on average by 0.32 eV (28.4%) in 55 shifts of atoms at interfaces or defects (with the right sign in 50 of the 51 of 0.3 eV or more), 0.33 eV (12.1%) in 16 shifts between layers (with the right sign in 16 of the 16 of 0.3 eV or more) and 0.42 eV (42% of a typical shift of 1 eV) in 38 lines counted from another element's or from a metal's Fermi level. Our marks are 25% with nine right signs in ten for each of the first two groups, and 0.5 eV for the third. By those, the first misses. Without GeO₂'s values, whose miss led us to change Ge's PAW file, the first group was 0.29 eV (26.6%) off, and the first misses. 49 more measured values have no calculated one. A measured peak's assignment to a bonding is itself often inferred, and some were measured on another shell, as Ga's and Ge's 3d. Of the shifts in the first two groups, O's 12 were 0.50 eV (32.1%) off. As a test of the frozen core, HSE06's shifts between gas molecules were set against all-electron ΔSCF in PySCF: Ti 2p was, in one shift, 0.29 eV (7%) too large; O 1s was, on average over 15 shifts, 0.02 eV (1%) off; Hf 4f was, on average over 3 shifts, 0.29 eV (21%) too large. The oxide's binding energies include this model's interface dipole, and are probably too high: against 18 measurements, such stacks' barriers for electrons in our DFT code's HSE06 were 0.8 eV off on average (25%) with oxidised interfaces and 1.3 eV (42%) with stoichiometric ones, mostly too low. In r²SCAN, in two stacks on Ru, a 4 × 4 mesh of k-points lowered the metal's line by 0.12 to 0.13 eV, which can be most of a metal atom's shift, and six of the oxide's by up to 0.06 eV (6% of a shift of 1 eV). In four stacks, twice the area moved eight of the oxide's lines by −0.07 to +0.12 eV. It raised most those whose hole draws part of an electron into the oxide, as happens where the barrier is low. ", "notes": ["With the defect, 6 bonds beyond the defect's own atoms have formed or broken, so the changes include a rearrangement of the stack.", "The electrode has drawn O outwards, so that the oxide's outer layers are rebuilt and have O vacancies of their own. ", "No value is given where the hole and its periodic images pull an empty level of the oxide down to the Fermi level, and so draw electrons from the metal, which sudden photoemission need not do. That is so in r²SCAN, LAK and PBEsol for Hf254 in the clean stack, Hf156 in the clean stack and Hf253 in the clean stack, and in PBEsol for Ti289 with the defect.", "A hole within 3.5 Å of the metal can take much of an electron from it. Its value is then that of this well-screened state, which lies up to about 1 eV under the poorly screened one, may hold only part of the line's intensity, and doesn't count in a mean line. That is so in r²SCAN, LAK and PBEsol for Hf134 in the clean stack and Hf134 with the defect, and in r²SCAN and LAK for Ti289 with the defect."], "conventions": "A shift is positive where the binding energy is higher, and counts from a layer's mean line in the clean stack: Ti 2p from that of the electrode and O 1s and Hf 4f from that of the monoclinic HfO₂(010). A mean line is that of the layer's regular inner atoms, with their mean initial state and the mean screening of up to three of them. In the oxide they are those 3 to 5.5 Å from the metal, which screens them more than it would a thick film, and so unevenly that this zero is uncertain by a few tenths of an eV. A shift's initial-state part is that of the core's Kohn–Sham level in the ground state, and its final-state part is the rest, which comes from how the hole is screened. Each binding energy is calculated as a difference from the same line in a gas, and put on an absolute scale by the measured Ti 2p₃/₂ at 465.4 eV in TiCl₄ (as given in Kahk, Faraday Discuss., 236, 364, 2022) and O 1s at 539.9 eV in H₂O (as given in Huang, J. Chem. Theory Comput., 20, 7990, 2024). A shift uses no measured value. Bader charges are our DFT code's, in r²SCAN, without the hole. Atoms keep their numbers in the clean stack. A depth counts from the plane that divides two layers, which an interface's own atoms can lie on either side of. Added atoms follow the last. A change is an atom's binding energy with the defect, less its own in the clean stack. Places in Å count from the defect's centre, with z across the layers.", "mean_lines_of_the_clean_stack": [{"line": "Ti 2p", "layer": "electrode", "inner_atoms": 12, "of_which_a_hole_counts_in_the_mean": 1, "shift_eV": "the zero", "Ti 2p₃/₂ binding energy from the Fermi level, eV": {"r²SCAN": 455.09, "LAK": 454.97, "PBEsol": 455.52}, "standard_deviation_of_their_initial_state_shifts_in_PBEsol_eV": 0.02}, {"line": "Hf 4f", "layer": "monoclinic HfO₂(010)", "inner_atoms": 9, "of_which_a_hole_counts_in_the_mean": 0, "shift_eV": "the zero", "standard_deviation_of_their_initial_state_shifts_in_PBEsol_eV": 0.33}, {"line": "O 1s", "layer": "monoclinic HfO₂(010)", "inner_atoms": 25, "of_which_a_hole_counts_in_the_mean": 3, "shift_eV": "the zero", "O 1s binding energy from the Fermi level, eV": {"r²SCAN": 531.34, "LAK": 531.37, "PBEsol": 531.31}, "standard_deviation_of_their_initial_state_shifts_in_PBEsol_eV": 0.31, "part of the line that is screening by the other layers, in the continuum model, eV": -0.27}], "the_same_atoms_in_the_clean_stack": [{"atom": "O140", "place": "4.3 Å into the monoclinic HfO₂(010) from the electrode's outer plane at interface 1", "bonds_angstrom": {"Hf156": 1.92, "Hf136": 2.078}, "bond_angles_degrees": [168], "bader_charge": -1.31, "O 1s shift, eV": {"r²SCAN": -0.57, "LAK": -0.52, "PBEsol": -0.58}, "parts_of_PBEsol's_shift_eV": {"initial_state": -0.51, "final_state": -0.07}, "O 1s binding energy from the Fermi level, eV": {"r²SCAN": 530.77, "LAK": 530.84, "PBEsol": 530.73}, "its_gain_of_electrons_with_the_hole_in_r²SCAN": 0.0}, {"atom": "Hf134", "place": "2.4 Å into the monoclinic HfO₂(010) from the electrode's outer plane at interface 1", "bonds_angstrom": {"O126": 1.966, "O138": 2.002, "O127": 2.066, "O146": 2.147, "O121": 2.207, "N106": 2.317}, "bader_charge": 2.65, "Hf 4f binding energy from the Fermi level, less that of gaseous HfF₄ from the vacuum, eV": {"r²SCAN": -8.48, "LAK": -8.31, "PBEsol": -8.54}, "its_gain_of_electrons_with_the_hole_in_r²SCAN": 0.48}], "with_the_defect": [{"place": "3.3 Å into the monoclinic HfO₂(010) from the electrode's outer plane at interface 1", "new_bonds_angstrom": {"O128–Ti289": 1.83, "Hf134–O137": 2.13, "O137–Hf158": 2.12, "O138–Hf153": 2.01, "O140–Ti289": 1.79, "O141–Ti289": 1.93, "O146–Ti289": 2.16, "O151–Ti289": 2.02}, "broken_bonds_angstrom": {"Hf129–O137": 3.39, "Hf129–O141": 2.96, "Hf153–O169": 2.89}, "atoms_with_a_hole": [{"atom": "Ti289", "which": "added", "place": "3.3 Å into the monoclinic HfO₂(010) from the electrode's outer plane at interface 1", "bonds_angstrom": {"O140": 1.791, "O128": 1.832, "O141": 1.931, "O151": 2.023, "O146": 2.163}, "bader_charge": 2.26, "Ti 2p shift, eV": {"r²SCAN": 1.39, "LAK": 1.39}, "Ti 2p₃/₂ binding energy from the Fermi level, eV": {"r²SCAN": 456.48, "LAK": 456.35}, "its_gain_of_electrons_with_the_hole_in_r²SCAN": 1.39}, {"atom": "O140", "which": "bonded to the added Ti", "place": "4.2 Å into the monoclinic HfO₂(010) from the electrode's outer plane at interface 1", "bonds_angstrom": {"Ti289": 1.791, "Hf156": 1.985}, "bond_angles_degrees": [148], "bader_charge": -1.22, "O 1s shift, eV": {"r²SCAN": -0.4, "LAK": -0.41, "PBEsol": -0.37}, "parts_of_PBEsol's_shift_eV": {"initial_state": 0.21, "final_state": -0.58}, "O 1s binding energy from the Fermi level, eV": {"r²SCAN": 530.94, "LAK": 530.96, "PBEsol": 530.95}, "its_gain_of_electrons_with_the_hole_in_r²SCAN": 0.01, "change_eV": {"r²SCAN": 0.17, "LAK": 0.12, "PBEsol": 0.21}, "parts_of_PBEsol's_change_eV": {"initial_state": 0.72, "final_state": -0.51}}, {"atom": "Hf134", "which": "3.7 Å from the defect's centre", "place": "2.7 Å into the monoclinic HfO₂(010) from the electrode's outer plane at interface 1", "bonds_angstrom": {"O126": 1.976, "O127": 2.066, "O137": 2.133, "O146": 2.179, "O138": 2.188, "O121": 2.401, "N106": 2.509}, "bader_charge": 2.69, "Hf 4f binding energy from the Fermi level, less that of gaseous HfF₄ from the vacuum, eV": {"r²SCAN": -7.96, "LAK": -7.8, "PBEsol": -8.04}, "its_gain_of_electrons_with_the_hole_in_r²SCAN": 0.52, "change_eV": {"r²SCAN": 0.52, "LAK": 0.51, "PBEsol": 0.49}, "parts_of_PBEsol's_change_eV": {"initial_state": 0.43, "final_state": 0.06}}], "near_atoms_angstrom": {"Ti289": [0.0, 0.0, 0.0], "O140": [-1.47, -0.49, 0.9], "O128": [0.35, -1.32, -1.22], "O141": [0.89, 1.35, 1.06], "O151": [1.19, -1.12, 1.2], "O146": [-1.22, 1.53, -0.92], "O123": [2.65, 0.45, -1.19], "Hf155": [2.42, 0.29, 2.12], "O126": [1.17, 2.95, -1.26], "Hf132": [0.0, -3.31, -0.94], "N102": [0.79, 0.86, -3.29], "Ti114": [0.46, -1.19, -3.28], "Hf158": [0.06, 2.64, 2.49], "Hf156": [-2.87, -0.02, 2.22], "Hf134": [-0.59, 3.59, -0.6], "O124": [-3.46, -0.41, -1.21], "O144": [-1.91, -2.92, -1.23]}, "PBEsol's initial-state changes of the near atoms' lines, with no hole, eV": {"O140 1s": 0.72, "O128 1s": 0.2, "O141 1s": 0.19, "O151 1s": 0.12, "O146 1s": -0.1, "O123 1s": -0.03, "Hf155 4f": 0.38, "O126 1s": -0.23, "Hf132 4f": 0.06, "N102 1s": -0.22, "Ti114 2p": 0.0, "Hf158 4f": 0.17, "Hf156 4f": 0.07, "Hf134 4f": 0.43, "O124 1s": -0.03, "O144 1s": -0.09}}], "agreement_of_the_functionals_on_the_changes": {"margin": 0.1, "all methods": {"on_each_atom's_sign": {"agree": 2, "disagree": 0}, "on_each_pair's_order": {"agree": 1, "disagree": 0}}, "LAK against r²SCAN": {"on_each_atom's_sign": {"agree": 2, "disagree": 0}, "on_each_pair's_order": {"agree": 1, "disagree": 0}, "mean_difference": -0.03, "mean_absolute_difference_as_percent_of_the_mean_size": 8.7, "mean_absolute_difference_in_changes_between_atoms_as_percent_of_their_mean_size": 11.4}, "PBEsol against r²SCAN": {"on_each_atom's_sign": {"agree": 2, "disagree": 0}, "on_each_pair's_order": {"agree": 1, "disagree": 0}, "mean_difference": 0.005, "mean_absolute_difference_as_percent_of_the_mean_size": 10.1, "mean_absolute_difference_in_changes_between_atoms_as_percent_of_their_mean_size": 20.0}}, "median minutes for one hole on 32 CPUs, with each functional starting from the last one's orbitals": {"PBEsol": 16.7, "r²SCAN": 19.5, "LAK": 22.1}, "run_times": ["single points of the ground state in VASP, in PBEsol, then r²SCAN, then LAK, 2 runs (288 atoms): 4,425 to 6,211 s each on 32 vCPUs (AMD EPYC).", "single points with a core hole in VASP, in PBEsol, then r²SCAN, then LAK, 12 runs (288 atoms): 1,778 to 11,278 s each on 32 vCPUs (AMD EPYC, Intel Xeon)."]}